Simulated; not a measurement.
{"formula": "La8CoNiPt2", "space_group": "P2/m", "property": "electric field gradients and quadrupole couplings", "method": {"name": "r²SCAN", "program": "our DFT code", "known_error": "These runs use our DFT code's usual PAW data, as the ground state did."}, "notes": ["The gradients are for atoms at rest. Vzz is the tensor's principal value of largest size. A coupling is the size of eQVzz/h, for the isotope's tabulated quadrupole moment Q (Stone, IAEA, INDC(NDS)-0833, 2021). A site's number counts its element's sites in the structure's order.", "Spin–orbit coupling is left out, which can move the gradients at and beside Pt. In our tests it moved some heavy elements' by next to nothing, and Bi's in Bi₂Se₃ by over half.", "We haven't compared a gradient at Pt with measurement, so the known error doesn't cover it.", "The gradients are those of the magnetic state, whose order, uneven filling of the orbitals or slight distortion can give a site a gradient or an asymmetry that the structure's symmetry forbids. Where it makes a site's atoms differ, the largest is given. An NQR line leaves out the hyperfine field of that order, which would split it.", "The remaining notes are on the crystal's structure and ground state.", "r²SCAN puts the magnetic metals Cr, Fe and Co too low in energy beside many of their compounds, so one that has been made can seem unstable, most of all where that element is among its competing phases."], "caution": "Some of these results are doubtful; see the notes after them.", "structure": {"cell": {"a": 6.256, "b": 8.778, "c": 6.919, "beta": 89.07}, "sites": [["La", "2m", 0.3791, 0, 0.7488], ["La", "2n", 0.3846, 0.5, 0.7504], ["La", "4o", 0.1144, 0.242, 0.2261], ["Co", "1a", 0, 0, 0], ["Ni", "1b", 0, 0.5, 0], ["Pt", "2l", 0.5, 0.2509, 0.5]], "relaxed_in": "r²SCAN", "starting_structure": "a calculated one from the Alexandria database"}, "values": {"sites": {"La1": {"Vzz_1e21_V_per_m2": 10.1, "asymmetry": 0.11, "isotope": "139La", "quadrupole_coupling_size_MHz": 50.5, "highest_NQR_line_MHz": 10.8}, "La2": {"Vzz_1e21_V_per_m2": 10.5, "asymmetry": 0.21, "isotope": "139La", "quadrupole_coupling_size_MHz": 52.2, "highest_NQR_line_MHz": 11.1}, "La3": {"Vzz_1e21_V_per_m2": 5.93, "asymmetry": 0.87, "isotope": "139La", "quadrupole_coupling_size_MHz": 29.5, "highest_NQR_line_MHz": 5.82}, "Co": {"Vzz_1e21_V_per_m2": 5.04, "asymmetry": 0.78, "isotope": "59Co", "quadrupole_coupling_size_MHz": 51.2, "highest_NQR_line_MHz": 10.3}, "Ni": {"Vzz_1e21_V_per_m2": 4.35, "asymmetry": 0.69, "isotope": "61Ni", "quadrupole_coupling_size_MHz": 17.1, "highest_NQR_line_MHz": 9.17}, "Pt": {"Vzz_1e21_V_per_m2": -33.4, "asymmetry": 0.7, "Vzz_axis": "at 85° to its shortest bond (to La)"}}}, "ground_state": {"method": "r²SCAN", "program": "our DFT code", "energy_above_hull_meV_per_atom": 99, "magnetic_order": "ferromagnetic", "kind_of_order_is_decided_in_this_method": false}, "notes_on_the_results": {"notes": ["By Löwdin's projections in our DFT code, Pt's d orbitals hold 8.92 electrons, and dxy + dx²−y² − (dxz + dyz)/2 − dz² is −0.04, with z along the axis of Vzz. These counts move charge from anions to cations, so they compare only between sites with like neighbours, and to about 0.03 electron. A positive imbalance makes Vzz more positive, but uneven p orbitals, which aren't counted, often outweigh it.", "The gradient at Pt is what is left of large parts that cancel.", "The gradient at Ni is less sure than the known error says. In our repeats of gradients over 0.3 × 10²¹ V/m² that passed our other checks, our DFT code's and VASP's sizes differed by over a quarter at 17 of 48 sites of Ni, against 4% of the sites of most other elements.", "At La1, La2, La3, Co and Ni, a coarser mesh of k-points may change the gradient by up to a quarter, or by 0.04 × 10²¹ V/m² where it is small.", "Where the asymmetry is near 1, Vzz's sign and axis say little.", "The remaining notes are on the crystal's structure and ground state.", "The magnetic order is undecided, since a rougher run with opposed spins, which are slight within the atomic spheres, ended near or below parallel spins and wasn't followed up. DFT often gives a metal weak moments that the real one lacks, so this one's may not be real."]}, "run_times": {"this_property": ["Our DFT code, r²SCAN single point with electric field gradients (12 atoms, 480 k-points, spin-polarised): 11 min on 16 vCPUs (Intel Xeon).", "Our DFT code, r²SCAN single point with electric field gradients on a coarser k-mesh as a check (12 atoms, 224 k-points, spin-polarised): 3.2 min on 16 vCPUs (Intel Xeon).", "Our DFT code, r²SCAN single point, 2 runs (12 atoms, 224 k-points, spin-polarised): 4.1 to 6.5 min each on 16 vCPUs (Intel Xeon).", "Together these used 6.7 vCPU-hours."]}}